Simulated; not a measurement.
{"formula": "WS2", "space_group": "P6_3/mmc", "property": "a dopant's or impurity's charge states, levels and formation energy", "of": {"defect": "I on S's site"}, "series": ["Guests on S's site in WS2 (P6_3/mmc)", "I on S's site in different crystals"], "results": {"r²SCAN+rVV10": {"method": {"name": "r²SCAN+rVV10 supercell at one k-point, searched from several starting structures in PBEsol, corrected for its size, and set against HSE06's band edges, with the energies of the states that are stable or nearly so from a larger supercell of 114 atoms at four k-points", "program": "VASP 6.6.1 for the supercells and the alignment of the band edges, and our DFT code for the host's permittivities, gap in HSE06 and competing phases, with our own scripts for the search, the relaxations and the size correction", "known_error": "As it's run here, 16 levels of single donors were 0.12 eV from measured ones on average, or 39% of their mean depth. It gave no value for 4 more, which may be the harder ones. The tests of the method as it's run here weren't blind: the calculation, and our rules for which values count, were refined after results on those cases had been seen, though nothing was fitted to them. With earlier builds and no larger supercell, a blind test missed our pass mark on 20 donors, whose depths were 0.15 eV from measured ones on average (75% of the mean depth). Formation energies were checked only for 8 interstitial 3d metals in Si, and were 0.43 eV (16%) from measured ones on average, and mostly too low.", "formation_energies": "They are VASP's, all raised by 0.02 eV, which is our DFT code's difference from it on single points at a charge of +1, each with its own elements. That is because VASP's PAW files here are lighter."}, "values": {"host_band_gap_in_HSE06_eV": 1.58, "stable_charges": [1, 0, -1], "transition_levels": [{"charges": "+1/0", "above_valence_band_eV": 1.18, "below_conduction_band_eV": 0.4}, {"charges": "0/-1", "above_valence_band_eV": 1.49, "below_conduction_band_eV": 0.09}], "formation_energy_with_fermi_level_at_valence_band_top_eV": {"+1": 1.62, "0": 2.8, "-1": 4.29, "-2": 6.42}, "formation_energy_with_fermi_level_in_mid_gap_eV": 2.41, "growth_for_these_energies": {"favours_the_defect": "most", "chemical_potentials_from_elements_at_0_K_eV": {"I": -1.06, "S": -1.37}, "in_equilibrium_with": ["I₂ gas at 1000 K and 1 bar", "elemental W"]}, "unpaired_electrons": {"+1": 0, "0": 1, "-1": null}, "capture_of_a_carrier": {"check_of_the_relaxation_energy": {"method": "r²SCAN+rVV10 in VASP, on its own structures, corrected for each cell's size", "in_the_first_supercell_at_one_k_point_eV": 0.07, "in_114_atoms_with_four_k_points_eV": 0.04}, "charge_before": 0, "captures": "hole", "zero_phonon_line_eV": 1.18, "relaxation_energy_eV": 0.07, "mean_phonon_energy_meV": null, "huang_rhys_factor": null, "classical_barrier_to_nonradiative_capture_eV": null, "emission_peak_if_radiative_eV": 1.12, "emission_width_at_300_K_eV": 0.14}}, "bader_charges": {"method": "Bader's partition of r²SCAN+rVV10's density in our DFT code, on VASP's structures and spins, in units of e. They are usually much smaller than formal charges.", "by_the_cell's_charge": {"+1": {"guest": -0.08, "atom_that_it_replaces": -0.73, "nearest_neighbours": [{"element": "W", "count": 3, "mean_charge": 1.38, "in_the_perfect_crystal": 1.46}, {"element": "S", "count": 6, "mean_charge": -0.73, "in_the_perfect_crystal": -0.73}]}, "0": {"guest": -0.15, "atom_that_it_replaces": -0.73, "nearest_neighbours": [{"element": "W", "count": 3, "mean_charge": 1.34, "in_the_perfect_crystal": 1.46}, {"element": "S", "count": 9, "mean_charge": -0.75, "in_the_perfect_crystal": -0.73}]}, "−1": {"guest": -0.21, "atom_that_it_replaces": -0.73, "nearest_neighbours": [{"element": "W", "count": 3, "mean_charge": 1.3, "in_the_perfect_crystal": 1.46}, {"element": "S", "count": 9, "mean_charge": -0.77, "in_the_perfect_crystal": -0.73}]}}}, "second_code": {"method": "Our DFT code repeated the stable states in r²SCAN+rVV10 as single points on VASP's structures and spins, with its own PAW files and its own energies of the elements. It then searched each for a lower electronic state, with the spin free and the atoms held. The structures, the band edges, any change in a larger supercell and any hydrogen-like estimate are taken from the first calculation, so those aren't checked.", "levels_above_valence_band": {"(+1/0)": {"VASP_eV": 1.18, "dft_eV": 1.17, "difference_as_percent_of_the_gap": -0.7}, "(0/−1)": {"VASP_eV": 1.49, "dft_eV": 1.48, "difference_as_percent_of_the_gap": -0.7}}, "formation_energy_from_the_elements_in_mid_gap": {"VASP_eV": 2.7, "dft_eV": 2.72, "difference_as_percent": 0.9}, "search_by_charge": {"+1": "It found no state more than 0.05 eV lower.", "0": "It found no state more than 0.05 eV lower.", "−1": "It found no state more than 0.05 eV lower."}}, "g0w0": {"method": "Our DFT code ran G₀W₀ from r²SCAN, without spin–orbit coupling, on the host's own cell, with a k-mesh of 5×5×2, and on the defect's closed shells, with the supercell's 54 sites and one k-point. A closed shell's quasiparticle gives the level with the atoms held, and our own code corrects that for the cell's size, taking its charge as a point. It also adds the change that treating the layers as dielectric slabs makes to r²SCAN+rVV10's level in that cell. VASP's energy of the relaxation that follows is added where an electron leaves, and subtracted where one arrives. A level that takes several electrons at once is the mean of its steps. These levels weren't converged in the cell's size or checked against measurements, and a d or f level can depend strongly on the functional from which G₀W₀ starts.", "host's_gap_eV": 1.58, "levels": {"(+1/0)": {"r²SCAN+rVV10's_level_as_percent_of_HSE06's_gap": 75, "G₀W₀'s_level_above_its_valence_band_eV": 1.19, "as_percent_of_its_gap": 75, "steps": [{"from_charge": 1, "to_charge": 0, "G₀W₀'s_level_with_the_atoms_held_eV": 1.27, "r²SCAN+rVV10's_relaxation_energy_eV": 0.07, "change_in_a_larger_supercell_eV": -0.02}]}}}}, "HSE06": {"method": {"name": "HSE06 supercell at one k-point, with the atoms relaxed from where r²SCAN+rVV10 left them after a search in PBEsol, and corrected for its size, with r²SCAN+rVV10's changes of energy in a larger supercell of 114 atoms at four k-points", "program": "Our DFT code, after the semilocal runs in VASP 6.6.1, with our own scripts for the search, the relaxations and the size correction", "known_error": "As it's run here, 19 levels of single donors were 0.10 eV from measured ones on average, or 32% of their mean depth. It gave no value for 1 more, which may be the harder ones. The tests of the method as it's run here weren't blind: the calculation, and our rules for which values count, were refined after results on those cases had been seen, though nothing was fitted to them. With an earlier build of VASP, no larger supercell and the atoms held, a blind test missed our pass mark on 20 donors, whose depths were 0.13 eV from measured ones on average (59% of the mean depth)."}, "values": {"host_band_gap_eV": 1.59, "stable_charges": [1, 0, -1], "transition_levels": [{"charges": "+1/0", "above_valence_band_eV": 1.17, "below_conduction_band_eV": 0.42}, {"charges": "0/-1", "above_valence_band_eV": 1.47, "below_conduction_band_eV": 0.12}], "capture_of_a_carrier": {"check_of_the_relaxation_energy": {"method": "r²SCAN+rVV10 in VASP, on its own structures, corrected for each cell's size", "in_the_first_supercell_at_one_k_point_eV": 0.07, "in_114_atoms_with_four_k_points_eV": 0.04}, "charge_before": 0, "captures": "hole", "zero_phonon_line_eV": 1.17, "relaxation_energy_eV": 0.11, "mean_phonon_energy_meV": 24, "huang_rhys_factor": 4.7, "classical_barrier_to_nonradiative_capture_eV": 2.45, "emission_peak_if_radiative_eV": 1.05, "emission_width_at_300_K_eV": 0.19}}}, "DD-RSH-CAM": {"method": {"name": "DD-RSH-CAM supercell at one k-point, with the atoms relaxed from where r²SCAN+rVV10 left them after a search in PBEsol, and corrected for its size, with r²SCAN+rVV10's changes of energy in a larger supercell of 114 atoms at four k-points", "program": "Our DFT code, after the semilocal runs in VASP 6.6.1, with our own scripts for the search, the relaxations and the size correction", "known_error": "As it's run here, 20 levels of single donors were 0.15 eV from measured ones on average, or 50% of their mean depth, and mostly too deep. The tests of the method as it's run here weren't blind: the calculation, and our rules for which values count, were refined after results on those cases had been seen, though nothing was fitted to them. With an earlier build of VASP, no larger supercell and the atoms held, a blind test missed our pass mark on 17 donors, whose depths were 0.19 eV from measured ones on average (79% of the mean depth)."}, "values": {"host_band_gap_eV": 1.62, "stable_charges": [1, 0, -1], "transition_levels": [{"charges": "+1/0", "above_valence_band_eV": 1.18, "below_conduction_band_eV": 0.44}, {"charges": "0/-1", "above_valence_band_eV": 1.48, "below_conduction_band_eV": 0.14}], "capture_of_a_carrier": {"check_of_the_relaxation_energy": {"method": "r²SCAN+rVV10 in VASP, on its own structures, corrected for each cell's size", "in_the_first_supercell_at_one_k_point_eV": 0.07, "in_114_atoms_with_four_k_points_eV": 0.04}, "charge_before": 0, "captures": "hole", "zero_phonon_line_eV": 1.18, "relaxation_energy_eV": 0.1, "mean_phonon_energy_meV": 25, "huang_rhys_factor": 4.2, "classical_barrier_to_nonradiative_capture_eV": 2.76, "emission_peak_if_radiative_eV": 1.08, "emission_width_at_300_K_eV": 0.18}}}}, "agreement": "The functionals r²SCAN+rVV10, HSE06 and DD-RSH-CAM agree that this defect can turn positive (a donor level) or negative (an acceptor level), and that it is stable at a charge of +1, 0 and −1. A level counts here however deep it is, and needn't dope the crystal. Of the levels that can be compared, (0/−1) differs most: r²SCAN+rVV10, HSE06 and DD-RSH-CAM put it 94%, 92% and 91% of the way up their gaps, and differ by 3% of the gap. These results aren't independent: the hybrids start from r²SCAN+rVV10's structures and spins, or from each other's, and try no other charge, and r²SCAN+rVV10 takes HSE06's band edges.", "formation_energy_from_the_elements_in_mid_gap": {"about": "The guest comes from its element at 0 K, and any atom that it replaces returns to its own, so no compound limits their chemical potentials. The Fermi level is in the middle of HSE06's gap, and each method has its own lowest charge there. The elements have r²SCAN's structures and magnetic orders in each method, but for weak moments and moves worth under 0.05 eV, and any change that r²SCAN found in a larger supercell is added in each. Unless it's noted otherwise, the r²SCAN and rev-vdW-DF2 values are VASP's, shifted by our DFT code's difference from it on single points in r²SCAN. The HSE06 value comes from the same code and supercells as its levels, with no dispersion forces. The rev-vdW-DF2 value comes from single points in VASP on r²SCAN's structures and spins, at each charge within 0.5 eV of the lowest in r²SCAN. HSE06's and rev-vdW-DF2's formation energies haven't been checked against measurements.", "r²SCAN+rVV10": {"program": "VASP, shifted towards our DFT code", "charge": 1, "energy_eV": 2.72}, "HSE06": {"program": "our DFT code", "charge": 1, "energy_eV": 2.81, "by_charge_with_fermi_level_at_valence_band_top_eV": {"+1": 2.01, "0": 3.18, "−1": 4.65}}, "rev-vdW-DF2": {"program": "VASP, shifted towards our DFT code", "charge": 1, "energy_eV": 2.61}, "agreement": {"on_the_sign": "they agree", "spread_eV": 0.2, "spread_as_percent_of_the_mean_size": 7}}, "explaining_quantities": {"about": "These are for the first supercell, and the charges that came out stable, except those whose energy is only an estimate. Each functional relaxes from the last one's structure, and stops once it's predicted to gain under 8 meV more (16 in r²SCAN, after its first step), so distances may be a few hundredths of an Å off its own minimum, or still the last one's. One k-point can split bonds that should be equal, by as much as 6% for a soft centre in a narrow gap, and so a splitting of that size doesn't show a real distortion. A guest's move off its site may be false too. Orbitals are Kohn–Sham ones at the supercell's one k-point, which misses the band edges, and count from that functional's own valence-band top with no correction for the cell's charge, so they aren't transition levels. The nearest atoms needn't all be bonded.", "host_band_edges_on_r²SCAN+rVV10's_structure_with_the_mean_potentials_aligned": {"r²SCAN+rVV10": {"valence_band_top_eV": 0.0, "conduction_band_bottom_eV": 1.15}, "HSE06": {"valence_band_top_eV": -0.25, "conduction_band_bottom_eV": 1.33}}, "host_static_permittivity_in_r²SCAN_principal_values": [5.4, 13.3, 13.3], "r²SCAN+rVV10": {"moments_and_shares": "within VASP's atomic spheres", "nearest_atoms_of_the_replaced_atom_Å": {"W": [2.4, 2.41, 2.41]}, "by_charge": {"+1": {"no_atom_moved_in_this_functional": true, "nearest_atoms_Å": {"W": [2.71, 2.72, 2.72], "S": [3.23, 3.23, 3.24, 3.24, 3.24, 3.24, 3.33, 3.33, 3.33]}, "guest_off_its_site_Å": 0.37, "largest_move_of_a_host_atom_Å": 0.08, "the_cell's_moment_μB": 0, "highest_filled_orbital": {"eV": -0.41, "percent_on_the_guest": 0}, "lowest_empty_orbital": {"eV": 1.03, "percent_on_the_guest": 9}}, "0": {"no_atom_moved_in_this_functional": true, "nearest_atoms_Å": {"W": [2.75, 2.76, 2.81], "S": [3.21, 3.21, 3.23, 3.25, 3.25, 3.26, 3.28, 3.3, 3.32]}, "guest_off_its_site_Å": 0.41, "largest_move_of_a_host_atom_Å": 0.11, "the_cell's_moment_μB": 1, "moment_on_the_guest_μB": 0.07, "highest_filled_orbital": {"eV": 1.05, "percent_on_the_guest": 10}, "lowest_empty_orbital": {"eV": 1.29, "percent_on_the_guest": 8}}, "-1": {"is_settled": false, "no_atom_moved_in_this_functional": true, "nearest_atoms_Å": {"W": [2.8, 2.82, 2.84], "S": [3.23, 3.24, 3.24, 3.24, 3.24, 3.25, 3.28, 3.28, 3.28]}, "guest_off_its_site_Å": 0.43, "largest_move_of_a_host_atom_Å": 0.13, "the_cell's_moment_μB": 2, "moment_on_the_guest_μB": 0.1, "highest_filled_orbital": {"eV": 1.21, "percent_on_the_guest": 8}, "lowest_empty_orbital": {"eV": 1.44, "percent_on_the_guest": 3}}}}, "HSE06": {"moments_and_shares": "Hirshfeld's and Voronoi's, in our DFT code", "nearest_atoms_of_the_replaced_atom_Å": {"W": [2.39, 2.4, 2.4]}, "by_charge": {"+1": {"no_atom_moved_in_this_functional": true, "nearest_atoms_Å": {"W": [2.71, 2.71, 2.71], "S": [3.23, 3.23, 3.24, 3.24, 3.24, 3.24, 3.34, 3.35, 3.35]}, "guest_off_its_site_Å": 0.37, "largest_move_of_a_host_atom_Å": 0.08, "the_cell's_moment_μB": 0, "highest_filled_orbital": {"eV": -0.46, "percent_on_the_guest": 0}, "lowest_empty_orbital": {"eV": 1.45, "percent_on_the_guest": 11}}, "0": {"nearest_atoms_Å": {"W": [2.74, 2.75, 2.85], "S": [3.2, 3.2, 3.25, 3.25, 3.26, 3.27, 3.3, 3.3, 3.34]}, "guest_off_its_site_Å": 0.42, "largest_move_of_a_host_atom_Å": 0.14, "the_cell's_moment_μB": 1, "moment_on_the_guest_μB": 0.13, "highest_filled_orbital": {"eV": 1.04, "percent_on_the_guest": 14}, "lowest_empty_orbital": {"eV": 1.77, "percent_on_the_guest": 10}}, "-1": {"nearest_atoms_Å": {"W": [2.83, 2.84, 2.87], "S": [3.24, 3.24, 3.24, 3.24, 3.24, 3.26, 3.28, 3.28, 3.29]}, "guest_off_its_site_Å": 0.45, "largest_move_of_a_host_atom_Å": 0.15, "the_cell's_moment_μB": 2, "moment_on_the_guest_μB": 0.22, "highest_filled_orbital": {"eV": 1.31, "percent_on_the_guest": 12}, "lowest_empty_orbital": {"eV": 1.95, "percent_on_the_guest": 3}}}}, "DD-RSH-CAM": {"moments_and_shares": "Hirshfeld's and Voronoi's, in our DFT code", "nearest_atoms_of_the_replaced_atom_Å": {"W": [2.39, 2.4, 2.4]}, "by_charge": {"+1": {"nearest_atoms_Å": {"W": [2.71, 2.72, 2.72], "S": [3.23, 3.23, 3.24, 3.24, 3.24, 3.24, 3.34, 3.34, 3.34]}, "guest_off_its_site_Å": 0.38, "largest_move_of_a_host_atom_Å": 0.08, "the_cell's_moment_μB": 0, "highest_filled_orbital": {"eV": -0.44, "percent_on_the_guest": 0}, "lowest_empty_orbital": {"eV": 1.5, "percent_on_the_guest": 12}}, "0": {"nearest_atoms_Å": {"W": [2.75, 2.75, 2.85], "S": [3.2, 3.2, 3.25, 3.25, 3.26, 3.27, 3.29, 3.3, 3.33]}, "guest_off_its_site_Å": 0.43, "largest_move_of_a_host_atom_Å": 0.13, "the_cell's_moment_μB": 1, "moment_on_the_guest_μB": 0.12, "highest_filled_orbital": {"eV": 1.02, "percent_on_the_guest": 14}, "lowest_empty_orbital": {"eV": 1.79, "percent_on_the_guest": 10}}, "-1": {"nearest_atoms_Å": {"W": [2.83, 2.85, 2.87], "S": [3.24, 3.24, 3.24, 3.24, 3.24, 3.26, 3.28, 3.28, 3.28]}, "guest_off_its_site_Å": 0.46, "largest_move_of_a_host_atom_Å": 0.14, "the_cell's_moment_μB": 2, "moment_on_the_guest_μB": 0.21, "highest_filled_orbital": {"eV": 1.25, "percent_on_the_guest": 11}, "lowest_empty_orbital": {"eV": 1.98, "percent_on_the_guest": 3}}}}}, "structure": {"host": {"relaxed_in": "r²SCAN+rVV10", "relaxed_by": "our DFT code", "cell": {"a": 3.17, "c": 12.494}, "sites": [["W", "2c", "1/3", "2/3", 0.25], ["S", "4f", "1/3", "2/3", 0.6249]], "starting_structure": "a measured one from the Crystallography Open Database"}, "defect_in_r²SCAN+rVV10": {"supercell_vectors_Å": [[9.511, 0.0, 0.0], [4.756, 8.237, 0.0], [0.0, 0.0, 12.494]], "the_16_nearest_atoms_from_the_guest_by_charge_Å": {"+1": [["W", -1.62, -0.94, 1.97], ["W", 0.0, 1.88, 1.97], ["W", 1.63, -0.94, 1.97], ["S", 1.6, 2.77, 0.43], ["S", 3.2, 0.0, 0.43], ["S", -3.21, 0.0, 0.43], ["S", -1.61, 2.78, 0.42], ["S", -1.6, -2.78, 0.43], ["S", 1.6, -2.79, 0.42], ["S", -1.59, -0.92, -2.77], ["S", 0.0, 1.84, -2.77], ["S", 1.6, -0.92, -2.77], ["S", 0.0, 0.0, 3.46], ["W", -3.16, 1.83, 1.99], ["W", 0.01, -3.65, 1.99], ["W", 3.17, 1.83, 1.99]], "0": [["W", -0.01, 1.86, 2.02], ["W", 1.62, -0.96, 2.03], ["W", -1.66, -0.97, 2.06], ["S", 1.59, 2.75, 0.47], ["S", 3.18, -0.02, 0.48], ["S", -1.63, 2.75, 0.47], ["S", -3.21, -0.04, 0.48], ["S", 1.59, -2.8, 0.47], ["S", -1.63, -2.79, 0.47], ["S", -0.02, 1.82, -2.73], ["S", 1.58, -0.95, -2.73], ["S", -1.61, -0.95, -2.74], ["S", -0.02, -0.02, 3.52], ["W", 3.15, 1.8, 2.04], ["W", -3.17, 1.79, 2.04], ["W", -0.03, -3.66, 2.04]], "-1, not settled": [["W", -1.63, -0.94, 2.08], ["W", 1.64, -0.96, 2.09], ["W", -0.02, 1.92, 2.09], ["S", 3.18, 0.0, 0.53], ["S", 1.59, 2.77, 0.53], ["S", -1.61, -2.76, 0.51], ["S", 1.6, -2.77, 0.5], ["S", -3.2, -0.01, 0.52], ["S", -1.61, 2.78, 0.51], ["S", -1.6, -0.91, -2.72], ["S", 1.6, -0.91, -2.72], ["S", 0.0, 1.85, -2.72], ["S", 0.0, 0.02, 3.55], ["W", 0.0, -3.62, 2.08], ["W", -3.15, 1.83, 2.08], ["W", 3.17, 1.84, 2.08]]}}}, "notes": {"on all the methods": ["Charges from +1 to −3 were calculated, in a supercell of 54 atoms whose images lie 9.5 Å apart. There, at one mean-value k-point, away from Γ, VASP relaxed 27 defect structures with PBEsol, and then, with r²SCAN+rVV10, the best at each charge that the defect held. A relaxation stops, often at its first step in the second functional, once it is predicted to gain under 4 meV more in the first or 8 meV in the second (16 after its first step), and that gain is counted. One that runs out of steps may have up to 50 meV left. The size correction (after Kumagai and Oba) uses a static permittivity of 5.4 to 13.3 by axis. That correction takes the crystal as uniform, and served for the search's comparisons of sites, structures and spins in PBEsol and r²SCAN+rVV10, and for relaxation energies. For the formation energies and levels it was then replaced, in each functional and supercell, by a like correction for a Gaussian charge in a stack of dielectric slabs, one for each layer, with 0.8 Å of vacuum between them and the same overall permittivities. That includes a dipole across the nearest gap between layers, whose size was matched to the far atoms' potentials. None of the tests against measurements used the slabs. Of the structures in PBEsol, 12 began from random distortions, at charges of +1, 0 and −1. Where PBEsol left other forms near the best there, the lowest few were relaxed in r²SCAN+rVV10 too. That stage found no clearly lower state that is counted.", "Only the nearest neighbours are listed, so longer bonds may be left out.", "Every value leaves out spin–orbit coupling, which in r²SCAN+rVV10 narrows the host's gap by 0.05 eV (4%).", "The host was relaxed with its symmetry kept. On a coarser k-mesh that both codes took, VASP's gap with the supercell's PAW files differs from our DFT code's in HSE06 by +0.033 eV (+2.1%), and in DD-RSH-CAM by +0.042 eV (+2.6%). The conduction-band bottom is set by our DFT code's gap, so depths below it from VASP's cells would change by as much against VASP's own.", "DD-RSH-CAM's share of exact exchange comes from the electronic permittivity in r²SCAN, and wasn't made self-consistent. Fitted to the screening in the random-phase approximation on r²SCAN's bands, its inverse range is 1.40 Å⁻¹.", "The search can still miss a lower structure. In 91 settled defects of a random sample, twelve further random starting structures at each charge that they held lowered the least energy at some Fermi level by over 0.1 eV in 11, in r²SCAN's first supercell. The median of those falls was 0.4 eV (17% of the gap), and the largest 1.9 eV. Counting unstable charges too, 27 of 424 states fell by over 0.1 eV. This record's values include no such further random structures.", "To scale any error here, 0.1 eV is 6.3% of this crystal's gap in HSE06. The tests and other runs of ours that the methods' notes cite mostly used earlier builds of the programs."], "on r²SCAN+rVV10": ["Aligned by the mean electrostatic potential, HSE06's valence-band top lies 0.25 eV below r²SCAN+rVV10's, and its conduction-band bottom 0.19 eV above r²SCAN+rVV10's, whose gap is 1.15 eV with the supercell's settings. Unless it is said below, a deep level stays put while those edges move, so its depth changes by that edge's shift.", "With r²SCAN+rVV10, VASP also relaxed the states that are stable or nearly so in a larger supercell, of 114 atoms whose images lie 13.8 Å apart, and corrected them likewise. That changed their energies by −0.02 eV at +1, −0.04 eV at 0, 0.00 eV at 0 with the electron trapped and −0.13 eV at −1. In that cell they and the perfect crystal were last relaxed with four k-points in place of one, which by itself changed their energies by up to 0.01 eV, except that a state with a trapped or a widely spread carrier kept one, and takes that change from a state without it. The results include those changes, while the structures and the relaxation that follows a capture are the first cell's. Any other charge takes the change of the nearest one that was repeated without a trapped carrier. Counting from the valence-band top, the first cell alone gave (+1/0) at 1.20 eV.", "Where one more hole or electron leaves the structure and the other spins much as they were, the number of such carriers that are taken to move with their band edge grows by at most one, and beyond the stable charges it doesn't fall. ", "At a charge of +1, it has 3 W at 2.72 Å and 6 S at 3.24 Å, where S had 3 W at 2.41 Å and 6 S at 3.17 Å, and lies 0.4 Å off the site. At a charge of 0, with one unpaired electron and 55% of the atoms' spin on two W, it has 3 W at 2.75 to 2.81 Å and 9 S at 3.21 to 3.32 Å, where S had 3 W at 2.41 Å and 6 S at 3.17 Å, and lies 0.4 Å off the site. At a charge of −1, with two unpaired electrons and 67% of the atoms' spin on three W, it has 3 W at 2.80 to 2.84 Å and 9 S at 3.23 to 3.28 Å, where S had 3 W at 2.41 Å and 6 S at 3.17 Å, and lies 0.4 Å off the site.", "At a charge of 0 the defect can capture a hole from the valence-band top, which frees 1.18 eV. The atoms then move, by 1.2 amu^½ Å in mass-weighted distance, and give 0.07 eV to phonons, so the emission peaks at 1.12 eV. They relax too little within the cell for the phonons' energy to be told from noise, but by a classical estimate the band is 0.14 eV wide at half its height at 300 K. As it came, that energy is 25 meV, for a Huang–Rhys factor of 2.6, which is only for information. The two states' parabolas cross 4.8 eV up, which is the classical barrier to capture without light. Any error in HSE06's gap passes into these energies. With so little relaxation the barrier can't be told from noise either. In our tests of an earlier version of this method in GaN, emission peaks were 0.15 to 0.9 eV too low, or 4 to 26% of its gap.", "Each layer's mean position in its plane was held, since in a supercell one defect can make whole layers slide, as it couldn't in a large crystal. The spin isn't settled, since in the first supercell, with no unpaired electrons the charge of −1 lies only about 0.01 eV higher than with two.", "With the Fermi level at the valence-band top, the formation energy is 8.86 eV at a charge of −3. By these runs that charge is never stable, and in a larger cell the defect may not keep it.", "I₂ is taken as no richer than at 1000 K and 1 bar, and all else is at 0 K.", "The supercell's shape and volume were held, and the strain around this I reaches its images, so the formation energies may be too high or too low.", "At a charge of −2, where it isn't stable, the last carriers may be the band's own, which only so small a cell holds near the defect. The level (0/−1) lies inside r²SCAN's own conduction band, and would leave the gap if it moved with that edge to HSE06's. The level (0/−1) lies so near the conduction-band bottom that the charge −1 may not be stable.", "The chemical potentials rest on energies at 0 K in r²SCAN+rVV10, by our DFT code, of the elements, the host and any competing phases, each relaxed within its symmetry and searched for lower magnetic states in small cells. Those phases were picked from lists of known and predicted crystals by earlier calculations and learned potentials' estimates, so one may have been missed. Unmeasured cells that seem to be only the host with a little of the guest weren't counted."], "on HSE06": ["Our DFT code then relaxed the perfect cell and seven of the defect's structures in HSE06, on the same lattice but without dispersion forces. The perfect cell's atoms moved by up to 0.01 Å, which gained 0.04 eV, and the defect's structures were given the same moves beforehand. The valence-band top and the gap of 1.59 eV are HSE06's by our DFT code for the crystal's own cell, whose atoms were relaxed likewise, but on a k-mesh and with its symmetry kept. That widened the gap by 0.01 eV.", "At each structure's end our DFT code searched for a lower electronic state, with the net spin free. The atoms were held in that search, so it can miss a state that is lower only once they have moved. For the states that count it found none more than 0.03 eV lower.", "With r²SCAN+rVV10, VASP also relaxed the states that are stable or nearly so in a larger supercell, of 114 atoms whose images lie 13.8 Å apart, and corrected them likewise. That changed their energies by −0.02 eV at +1, −0.04 eV at 0 and −0.13 eV at −1. In that cell they and the perfect crystal were last relaxed with four k-points in place of one, which by itself changed their energies by up to 0.01 eV, except that a state with a trapped or a widely spread carrier kept one, and takes that change from a state without it. HSE06 wasn't run in that cell, and its energies at those charges are given the same changes. Any other charge takes the change of the nearest one that was repeated without a trapped carrier. Where its own electron is spread and not trapped, that state takes the change of the one without it.", "As the Fermi level rises through the gap, the defect's charge goes from +1 to 0, then −1. (+1/0) lies 1.17 eV above the valence-band top and 0.42 eV below the conduction-band bottom. (0/−1) lies 1.47 eV above the valence-band top and 0.12 eV below the conduction-band bottom.", "Counting from the valence-band top, the study from r²SCAN+rVV10's energies, in HSE06's gap of 1.58 eV on r²SCAN's structure, has (+1/0) at 1.18 eV; (0/−1) at 1.49 eV.", "At a charge of +1, it has 3 W at 2.71 Å and 6 S at 3.24 Å, where S had 3 W at 2.40 Å and 6 S at 3.17 Å, and lies 0.4 Å off the site. At a charge of 0, with one unpaired electron and 34% of the atoms' spin on one W, it has 3 W at 2.74 to 2.85 Å and 9 S at 3.20 to 3.34 Å, where S had 3 W at 2.40 Å and 6 S at 3.17 Å, and lies 0.4 Å off the site. At a charge of −1, with two unpaired electrons and 70% of the atoms' spin on three W and one I, it has 3 W at 2.83 to 2.87 Å and 9 S at 3.24 to 3.29 Å, where S had 3 W at 2.40 Å and 6 S at 3.17 Å, and lies 0.5 Å off the site.", "The defect's own relaxation in HSE06 gained 0.00 eV at +1, 0.01 eV at 0, 0.02 eV at −1, 0.02 eV at −2 and 0.01 eV at −3.", "At a charge of 0 the defect can capture a hole from the valence-band top, which frees 1.17 eV. The atoms then move, by 1.6 amu^½ Å in mass-weighted distance, and give 0.11 eV to phonons, so the emission peaks at 1.05 eV. By the forces that set off that motion, the phonons' mean energy is 24 meV, and so the Huang–Rhys factor is 4.7. That makes the band 0.12 eV wide at half its height in the cold, and 0.19 eV at 300 K. The two states' parabolas cross 2.4 eV up, which is the classical barrier to capture without light. Any error in HSE06's gap passes into these energies. Stiff modes rule the phonons' mean energy, so the Huang–Rhys factor is a lower bound. This hybrid's light, as it's calculated here, wasn't checked against measurement.", "Each layer's mean position in its plane was held, since in a supercell one defect can make whole layers slide, as it couldn't in a large crystal."], "on DD-RSH-CAM": ["Our DFT code then relaxed the perfect cell and seven of the defect's structures in DD-RSH-CAM, on the same lattice but without dispersion forces. The perfect cell's atoms moved by up to 0.01 Å, which gained 0.03 eV, and the defect's structures were given the same moves beforehand. The valence-band top and the gap of 1.62 eV are DD-RSH-CAM's by our DFT code for the crystal's own cell, whose atoms were relaxed likewise, but on a k-mesh and with its symmetry kept. That widened the gap by 0.01 eV. DD-RSH-CAM's share of exact exchange falls from 100% at short range to 9% at long range, which is the inverse of the crystal's electronic permittivity, and is half way between at 0.3 Å. Where a band edge is made of d levels whose shell isn't full, DD-RSH-CAM's gap can be far too wide: by 1 to 3 eV in the monoxides from MnO to NiO (Liu et al., 2020, J. Phys.: Condens. Matter 32, 015502). In our tests it is 0.7 eV too wide in TiO₂, whose shell is empty, and in LiCoO₂, whose cobalt has no moment, it is 6.5 eV where HSE06 gives 4.2.", "At each structure's end our DFT code searched for a lower electronic state, with the net spin free. The atoms were held in that search, so it can miss a state that is lower only once they have moved. For the states that count it found none more than 0.03 eV lower.", "With r²SCAN+rVV10, VASP also relaxed the states that are stable or nearly so in a larger supercell, of 114 atoms whose images lie 13.8 Å apart, and corrected them likewise. That changed their energies by −0.02 eV at +1, −0.04 eV at 0 and −0.13 eV at −1. In that cell they and the perfect crystal were last relaxed with four k-points in place of one, which by itself changed their energies by up to 0.01 eV, except that a state with a trapped or a widely spread carrier kept one, and takes that change from a state without it. DD-RSH-CAM wasn't run in that cell, and its energies at those charges are given the same changes. Any other charge takes the change of the nearest one that was repeated without a trapped carrier. Where its own electron is spread and not trapped, that state takes the change of the one without it.", "As the Fermi level rises through the gap, the defect's charge goes from +1 to 0, then −1. (+1/0) lies 1.18 eV above the valence-band top and 0.44 eV below the conduction-band bottom. (0/−1) lies 1.48 eV above the valence-band top and 0.14 eV below the conduction-band bottom.", "Counting from the valence-band top, the study from r²SCAN+rVV10's energies, in HSE06's gap of 1.6 eV, has (+1/0) at 1.18 eV; (0/−1) at 1.49 eV. That puts (+1/0) 0.40 eV and (0/−1) 0.09 eV below HSE06's conduction-band bottom.", "At a charge of +1, it has 3 W at 2.71 Å and 6 S at 3.24 Å, where S had 3 W at 2.40 Å and 6 S at 3.17 Å, and lies 0.4 Å off the site. At a charge of 0, with one unpaired electron and 34% of the atoms' spin on one W, it has 3 W at 2.75 to 2.85 Å and 9 S at 3.20 to 3.33 Å, where S had 3 W at 2.40 Å and 6 S at 3.17 Å, and lies 0.4 Å off the site. At a charge of −1, with two unpaired electrons and 69% of the atoms' spin on three W and one I, it has 3 W at 2.83 to 2.87 Å and 9 S at 3.24 to 3.28 Å, where S had 3 W at 2.40 Å and 6 S at 3.17 Å, and lies 0.5 Å off the site.", "The defect's own relaxation in DD-RSH-CAM gained 0.00 eV at +1, 0.01 eV at 0, 0.02 eV at −1, 0.01 eV at −2 and 0.01 eV at −3.", "At a charge of 0 the defect can capture a hole from the valence-band top, which frees 1.18 eV. The atoms then move, by 1.5 amu^½ Å in mass-weighted distance, and give 0.10 eV to phonons, so the emission peaks at 1.08 eV. By the forces that set off that motion, the phonons' mean energy is 25 meV, and so the Huang–Rhys factor is 4.2. That makes the band 0.12 eV wide at half its height in the cold, and 0.18 eV at 300 K. The two states' parabolas cross 2.8 eV up, which is the classical barrier to capture without light. Any error in DD-RSH-CAM's gap passes into these energies. Stiff modes rule the phonons' mean energy, so the Huang–Rhys factor is a lower bound. This hybrid's light, as it's calculated here, wasn't checked against measurement.", "Each layer's mean position in its plane was held, since in a supercell one defect can make whole layers slide, as it couldn't in a large crystal."]}, "run_times": ["HSE06 single point, with a search for lower states, in our DFT code (54 atoms): 169 s on 8 vCPUs (AMD EPYC).", "HSE06 relaxation, with a search for lower states, in our DFT code (54 atoms): 97 s on 8 vCPUs (AMD EPYC).", "HSE06 band edges of the host in our DFT code (6 atoms): 5 s on 16 vCPUs (AMD EPYC).", "HSE06 relaxation of the host's own cell in our DFT code (6 atoms): 15 s on 8 vCPUs (AMD EPYC).", "HSE06 band edges of the host in our DFT code (6 atoms): 19 s on 8 vCPUs (AMD EPYC).", "HSE06 relaxation, with a search for lower states, in our DFT code, 7 runs (54 atoms): 14 to 26 s each on one H200.", "DD-RSH-CAM single point, with a search for lower states, in our DFT code (54 atoms): 373 s on 8 vCPUs (AMD EPYC).", "DD-RSH-CAM relaxation, with a search for lower states, in our DFT code (54 atoms): 121 s on 8 vCPUs (AMD EPYC).", "DD-RSH-CAM band edges of the host in our DFT code (6 atoms): 8 s on 16 vCPUs (AMD EPYC).", "DD-RSH-CAM relaxation of the host's own cell in our DFT code (6 atoms): 13 s on 8 vCPUs (AMD EPYC).", "DD-RSH-CAM band edges of the host in our DFT code (6 atoms): 12 s on 8 vCPUs (AMD EPYC).", "DD-RSH-CAM relaxation, with a search for lower states, in our DFT code, 7 runs (54 atoms): 26 to 67 s each on one H200.", "HSE06 single point, with a search for lower states, in our DFT code (54 atoms): 9 s on one H200.", "DD-RSH-CAM single point, with a search for lower states, in our DFT code (54 atoms): 11 s on one H200.", "HSE06 single point of a reference in our DFT code, 2 runs (4 to 32 atoms): 36 to 120 s each on 8 vCPUs (Intel Xeon).", "r²SCAN+rVV10 single point, with a search for lower states, in our DFT code, 4 runs (54 atoms): 64 to 244 s each on 8 vCPUs (Intel Xeon).", "r²SCAN+rVV10 single point of a reference in our DFT code, 2 runs (4 to 32 atoms): 6 to 7 s each on 8 vCPUs (AMD EPYC, Intel Xeon).", "G₀W₀ of the host in our DFT code (6 atoms): 12 s on 16 vCPUs (Intel Xeon).", "G₀W₀ of a doped supercell in our DFT code (54 atoms): 126 s on 16 vCPUs (Intel Xeon)."]}